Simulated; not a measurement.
{"formula": "Nb3WMo4", "space_group": "P4/mmm", "property": "relaxed structure and formation energy", "method": {"name": "r²SCAN", "program": "dft", "known_error": "On alloys and other crystals with few anions or none in our tests, it missed measured formation enthalpies by 0.05 eV per atom and volumes by 1.5% on average. Its competing phases and elements may have used any of our builds. Put on one zero, their energies agreed within 0.13 meV per atom in nine of ten, but about one magnetic run in fifty ended in another state."}, "notes": ["A learned potential took the relaxation's first steps, and DFT finished it. No distortion of lower symmetry was looked for, except any that an order of spins or orbitals brings, so the crystal may be unstable against one.", "The values with spin–orbit coupling rest on a further run, with no atom moved. All the others leave it out.", "The hull is built from a list of measured and predicted phases of these elements, in the same method. Most of those were relaxed by a learned potential and then loosely by DFT, which in a few left the potential's cell as it was.", "In our tests the cohesive energies of 22 transition metals missed by 0.4 eV per atom on average, and a compound carries its elements' errors in proportion.", "The states at the Fermi level are averaged over about 0.1 eV.", "A label such as Nb1 counts that element's sites, in the structure's order.", "The formation energy is relative to bcc Nb, bcc W and bcc Mo."], "caution": "Some of these results are doubtful; see the notes after them.", "values": {"formation_energy_eV_per_atom": -0.121, "energy_above_hull_meV_per_atom": 1, "cohesive_energy_eV_per_atom": 6.34, "band_gap_eV": 0.0, "states_at_fermi_level_per_eV_per_atom": 0.52, "unenhanced_sommerfeld_coefficient_mJ_per_K2_per_mol_of_atoms": 1.23, "density_g_per_cm3": 10.7, "volume_Å3_per_atom": 16.43, "magnetic_order": "none", "formation_energy_with_spin_orbit_eV_per_atom": -0.118, "band_gap_with_spin_orbit_eV": 0.0, "states_at_fermi_level_with_spin_orbit_per_eV_per_atom": 0.53, "dimensions_of_bonding": 3, "is_polar": false, "nearest_neighbours_Å": {"Nb–Mo": 2.76, "W–Mo": 2.76}, "neighbours": {"Nb1": "8 Mo at 2.78 Å and 6 Nb at 3.20 Å", "Nb2": "8 Mo at 2.76 Å, 4 W at 3.20 Å and 2 Nb at 3.20 Å", "Nb3": "8 Mo at 2.78 Å, 4 Nb at 3.20 Å and 2 W at 3.20 Å", "W": "8 Mo at 2.76 Å and 6 Nb at 3.20 Å", "Mo": "6 Nb (2 at 2.76 and 4 at 2.78 Å), 2 W at 2.76 Å and 6 Mo (1 at 3.17, 4 at 3.20 and 1 at 3.24 Å)"}, "lowest_mixture_of_other_formulas": [{"formula": "Nb4Mo5", "space_group": "P-3m1", "share_of_atoms": 0.5, "formation_energy_eV_per_atom": -0.133, "structure_is_by_analogy": true}, {"formula": "NbWMo2", "space_group": "Fm-3m", "share_of_atoms": 0.278, "formation_energy_eV_per_atom": -0.107, "structure_is_from": "OQMD"}, {"formula": "Nb3W2Mo3", "space_group": "Immm", "share_of_atoms": 0.222, "formation_energy_eV_per_atom": -0.117, "structure_is_by_analogy": true}], "energy_above_that_mixture_meV_per_atom": 1}, "structure": {"cell": {"a": 4.529, "c": 6.406}, "sites": [["Nb", "1a", 0, 0, 0], ["Nb", "1b", 0, 0, 0.5], ["Nb", "1c", 0.5, 0.5, 0], ["W", "1d", 0.5, 0.5, 0.5], ["Mo", "4i", 0, 0.5, 0.2528]], "relaxed_in": "r²SCAN", "before_relaxation": {"source": "a guess, made by putting other elements into another crystal's structure, and relaxing or resizing it with learned potentials", "space_group": "P4/mmm", "cell": {"a": 4.54, "c": 6.423}, "sites": [["Nb", "1a", 0, 0, 0], ["Nb", "1b", 0, 0, 0.5], ["Nb", "1c", 0.5, 0.5, 0], ["W", "1d", 0.5, 0.5, 0.5], ["Mo", "4i", 0, 0.5, 0.2533]]}}, "notes_on_the_results": {"notes": ["Learned potentials relaxed some other structures of this formula and put them higher, and DFT didn't calculate them, so one may still be lower.", "The relaxed crystal is itself among the listed phases, one built by analogy with a form of V₃WMo₄.", "No lower state came from starting with parallel spins. The first, coarse run had moments, which died in the relaxation."]}, "run_times": {"relaxation_and_ground_state": ["The learned potential PET-MAD, first guess at the structure, which DFT may not use (8 atoms): 20 s on 4 vCPUs (AMD EPYC).", "r²SCAN single point, 5 runs (8 atoms): from 6 s (64 k-points, spin-polarised) to 10 s (640 k-points) on 4 vCPUs (AMD EPYC), summing to 41 s.", "r²SCAN relaxation, 2 runs (8 atoms, 256 k-points, spin-polarised, 5 steps): 12 s each on 16 vCPUs (AMD EPYC).", "r²SCAN single point with band energies (8 atoms, 360 k-points, bands at 160 k-points): 14 s on 4 vCPUs (AMD EPYC).", "r²SCAN single point with density of states (8 atoms, 245 k-points, 1,960-point k-mesh for the density of states): 9 s on 4 vCPUs (AMD EPYC).", "r²SCAN+SOC single point with density of states (8 atoms, 245 k-points, 1,960-point k-mesh for the density of states): 22 s on 16 vCPUs (AMD EPYC).", "Together these used 18 vCPU-minutes."]}}